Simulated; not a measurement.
{"formula": "Sr3RhO6", "space_group": "R-3", "property": "band gap", "method": {"name": "HSE06, without phonons or spin–orbit coupling", "program": "dft", "known_error": "In our one test on a magnet of a 4d or 5d metal HSE06's gap was about 2 eV wider than the measured one, and in 44 magnetic insulators of 3d metals it missed by 0.7 eV on average."}, "notes": ["The least direct gap is taken within one spin.", "Coordinates of k are in the reciprocal axes of the conventional cell.", "The remaining notes are on the crystal's structure and ground state.", "r²SCAN can choose the wrong magnetic order, or give one to a crystal that really has none."], "caution": "The crystal's structure or ground state is in some doubt; see the notes after the results.", "structure": {"cell": {"a": 9.824, "c": 11.347}, "sites": [["Sr", "18f", 0.0419, 0.2702, 0.2023], ["Rh", "3a", 0, 0, 0], ["Rh", "3b", 0, 0, 0.5], ["O", "18f", 0.0252, 0.1766, 0.4055], ["O", "18f", 0.0267, 0.173, 0.9017]], "relaxed_in": "r²SCAN", "starting_structure": "a calculated one from the Alexandria database"}, "values": {"band_gap_eV": 1.54, "gap_type": "between opposite spins", "valence_top_at": "zone-boundary point k = (0.5, 0.5, 0)", "conduction_bottom_at": "zone-boundary point k = (0, 1, 0.5)", "least_direct_gap_eV": 1.67, "least_direct_gap_at": "zone-boundary point k = (0, 1, 0.5)"}, "ground_state": {"method": "r²SCAN", "program": "dft", "energy_above_hull_meV_per_atom": 45, "band_gap_eV": 0.7, "magnetic_order": "ferrimagnetic"}, "notes_on_the_results": {"notes": ["The valence top is in the spin of the positive moments, and the conduction bottom in the other.", "The remaining notes are on the crystal's structure and ground state.", "The ground state leaves out spin–orbit coupling, which is strong on Rh, and can change or remove the moments, and with them the order and any gap."]}, "run_times": {"this_property": ["HSE06 single point with band energies (20 atoms, 3×3×3 k-mesh, bands at 3 k-points, spin-polarised): 51 s on 16 vCPUs (AMD EPYC)."]}}